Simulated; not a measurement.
{"fragment": "Ti(C6H6)2", "formula": "TiC12H12", "covered_by": "Si*, 28 in the cell, or 15.4 a nm²", "abbreviations": {"C6H6": "benzene, C6H6"}, "face": "C54-TiSi₂(111)", "about": "Part of a network of reactions for the thermal atomic layer deposition of TiSi2 on itself. The slab was cut from the crystal at rev-vdW-DF2's lattice (a = 4.805, b = 8.267, c = 8.541 Å), and is 6.9 Å thick, with its lowest 42% of atoms held and Si outermost. In rev-vdW-DF2 it had the lowest surface energy of 26 endings of 9 low-index faces that aren't polar, each in its smallest cell, at chemical potentials midway between those of the film's equilibria with its two neighbouring solids. In rev-vdW-DF2's tests of this slab with Cl, CO and an adatom, a finer k-mesh than the energies' moved an energy of adsorption by up to 0.01 eV (1.1%), a wider cell (where the site was the same) by 0.006 eV (0.5%), and more held layers by 0.04 eV (3.5%), where the percentages are of those energies' mean size. The film is taken to be this form of the crystal, though it may grow in another, or be amorphous.", "method": "Plane-wave PAW DFT in our DFT code. rev-vdW-DF2 made the structures and vibrations, from starts that learned potentials proposed, and r²SCAN+rVV10, optB88-vdW and RPBE are single points on those structures. optB88-vdW is close kin to rev-vdW-DF2, so their agreement shows little. RPBE has no dispersion, so it binds large fragments too weakly, to the slab and to each other. A star marks what is adsorbed. Energies are electronic, with no zero-point energy unless they say so. PET-MAD ran with D3 dispersion. The slab is Ti32Si64, with its lowest 40 atoms held, in a cell of 1.82 nm² by 27.5 Å, with a dipole correction. Its k-mesh is 2×2 shifted for structures and 2×2 shifted for energies, which are extrapolated from a Gaussian smearing of 0.2 eV. Each energy had a search for lower electronic states. rev-vdW-DF2's also tested for a magnet, and the other methods have spin only where it found one. In a bond or a structure the slab's atoms are marked (s) and the layer's (l), and z is from the slab's highest atom under the layer alone. Atoms count as bonded within 1.22 times the sum of their covalent radii plus 0.1 Å, and hollows of different stacking aren't told apart. Wavenumbers are with the slab held still, so by the reduced mass the stretch of a bond to one of its atoms is too low, by up to about half where that atom is much the lighter. The layer is held still too, so the stretch of a heavy atom's bond to one of its light atoms can be several times too low. The layer serves as the surface. Its atoms stay near their places in the lowest arrangement found in which all touch the slab, and none of the slab's moves by over about 1.8 Å. Each energy is taken against that layer alone. Whatever the equation names is added to the whole layer. Whether such a layer would form, or last at a process's temperature, isn't tested here.", "the_layer_alone_in_rev-vdW-DF2": {"copies_by_their_bonds": {"Si to 2 Si and 1 Ti": 12, "Si to 1 Si": 6, "Si to 4 Si and 2 Ti": 6, "Si to 3 Si and 1 Ti": 2, "Si to 1 Si and 1 Ti": 1, "Si to 3 Si and 2 Ti": 1}, "contacts_of_bonding_length_between_copies": {"Si–Si": 46}, "it_rebuilds_the_face": "It moves atoms of the slab by up to about 1.2 Å."}, "known_errors": ["Against 9 binding energies of H, O and small molecules on Ru, Rh and Ir, derived from measurements, the mean absolute error was 0.33 eV (29% of the mean size) in rev-vdW-DF2, 0.49 (43%) in r²SCAN+rVV10, 0.33 (29%) in optB88-vdW and 0.29 (25%) in RPBE. In rev-vdW-DF2, all of them were too strong. RPBE's error is mostly that of NH₃ and two alkanes, which it binds too weakly or not at all. In rev-vdW-DF2, 7 differences between them of over 0.2 eV (0.61 on average) were 25% off, and 100% had the right sign. So rev-vdW-DF2 missed our pass mark (0.2 eV and 25%, with differences under 50% off and 85% right in sign). Trends between faces are barely tested. No measured case had a halogen, a precursor or a large ligand, or was on Mo or a compound.", "In all 26 whole reactions that were checked against tabulated enthalpies (of metal halides, carbonyls and RuO₄), all four methods put the way from the gaseous precursor to the film too far uphill, by a mean 1.6 to 1.9 eV a molecule (47% to 57% of the mean size). Their spread doesn't show this error, and how it's shared among the steps is unknown.", "That check is of clean faces. Among spectators only two values were checked, water's binding among O on Ru and CO's barrier to burning among O on Rh (with 0.44 of a layer, against the measured 0.5), and the mean absolute error was 0.18 eV (20% of the mean size) in rev-vdW-DF2, 0.33 (37%) in r²SCAN+rVV10, 0.18 (21%) in optB88-vdW and 0.27 (30%) in RPBE. These are too few for a pass.", "A lower arrangement may exist. A fragment that is no step's reactant has seldom had such a start.", "Of 161 random states and tops on covered faces, a search twice as long from another seed found one lower by over 0.1 eV for 29 (18%), by 1.12 eV at most, and only a higher one for 25. It found one for 1 of the 2 that had none.", "In 14 random cases with no spin in the narrower cells, VASP's r²SCAN+rVV10 gave the saddles' heights over their two ends within 0.008 eV of this program's on average (1.0% of their mean size), and 0.04 eV at worst."], "search": "The learned potential PET-MAD relaxed 112 starts, and then 96 changes to the lowest. The starts brought the free molecule down onto the layer, and as that could bond its centre to the surface, 72 more were docked. Another learned potential relaxed the lowest again, with more starts. DFT relaxed 4 of the proposed structures.", "reaction": "Ti(C6H6)2(g) → Ti(C6H6)2*", "its_energy_eV": {"covered": {"rev-vdW-DF2": -1.54, "r²SCAN+rVV10": -1.67, "optB88-vdW": -1.69, "RPBE": -0.05, "range": "1.64 eV, 133% of their mean size (0.15 eV without RPBE)", "signs": "agree"}, "clean": {"rev-vdW-DF2": -1.06, "r²SCAN+rVV10": -1.16, "optB88-vdW": -1.16, "RPBE": 0.24}}, "rise_from_the_clean_face_eV": {"rev-vdW-DF2": -0.49, "r²SCAN+rVV10": -0.51, "optB88-vdW": -0.53, "RPBE": -0.29, "range": "0.24 eV, 53% of their mean size (0.04 eV without RPBE)", "signs": "agree"}, "in_rev-vdW-DF2": {"bonded": "Ti to 2 Si", "bonded_on_the_clean_face": "Ti to 1 Si", "bonds_to_the_slab_Å": {"Ti1–Si(l)": [2.67, 2.83]}, "own_bonds_Å": {"Ti1–C2": 2.33, "Ti1–C4": 2.38, "C2–C4": 1.41, "Ti1–C6": 2.38, "C4–C6": 1.41, "Ti1–C8": 2.32, "C6–C8": 1.42, "Ti1–C10": 2.38, "C8–C10": 1.43, "Ti1–C12": 2.38, "C2–C12": 1.42, "C10–C12": 1.4, "Ti1–C14": 2.4, "Ti1–C16": 2.36, "C14–C16": 1.41, "Ti1–C18": 2.36, "C16–C18": 1.42, "Ti1–C20": 2.38, "C18–C20": 1.42, "Ti1–C22": 2.39, "C20–C22": 1.4, "Ti1–C24": 2.4, "C14–C24": 1.41, "C22–C24": 1.42}, "bader_charge_e": 0.6, "bader_charges_e": {"Ti1": 1.35, "C2": -0.14, "C4": -0.09, "C6": -0.09, "C8": -0.14, "C10": -0.12, "C12": -0.13, "C14": -0.11, "C16": -0.11, "C18": -0.11, "C20": -0.1, "C22": -0.11, "C24": -0.14}, "work_function_eV": {"the_layer_alone": 4.82, "with_it": 3.5}, "wavenumbers_cm-1": "45 57 63 76 97 101 119 159 221 235 253 264 335 336 384 397 400 418 433 586 592 594 600 617 623 738 751 787 822 836 850 870 891 901 927 932 941 963 968 981 994 1000 1004 1007 1024 1112 1116 1119 1133 1138 1144 1308 1312 1377 1383 1420 1420 1428 1438 1460 1477 1493 1516 3044 3055 3070 3083 3091 3095 3103 3107 3112 3124 3125 3128", "structure_Å": "Ti1 0.00 0.00 4.67; C2 1.33 1.75 5.43; H3 2.41 1.87 5.33; C4 0.76 1.18 6.59; H5 1.41 0.78 7.38; C6 -0.63 1.03 6.72; H7 -1.04 0.54 7.61; C8 -1.51 1.44 5.69; H9 -2.59 1.33 5.79; C10 -0.95 2.19 4.62; H11 -1.60 2.65 3.87; C12 0.44 2.34 4.50; H13 0.84 2.90 3.66; C14 -1.03 -2.13 4.29; H15 -1.95 -2.36 3.75; C16 -1.07 -1.85 5.67; H17 -2.02 -1.84 6.20; C18 0.15 -1.64 6.36; H19 0.13 -1.47 7.44; C20 1.39 -1.64 5.68; H21 2.31 -1.47 6.23; C22 1.42 -1.89 4.30; H23 2.37 -1.93 3.77; C24 0.21 -2.14 3.62; H25 0.23 -2.35 2.55; Si(l) -1.35 0.23 2.37; Si(l) 1.12 0.53 2.12"}, "doubts": ["Some of these results are doubtful; see the notes after them."], "notes_on_the_results": {"doubts": ["Ti(C6H6)2* moves an atom of the slab or the layer by 0.77 Å, so it doesn't simply lie on the face as that was cut.", "The layer itself may not last. In rev-vdW-DF2 a structure of it in which a copy rose out of contact with the slab lay 0.18 eV lower, and was set aside."]}, "run_times": ["a search for a fragment's layers with the learned potential PET-MAD (136 atoms): 6,369 s on 16 vCPUs (AMD EPYC).", "anneals by molecular dynamics, and relaxations with a learned potential, and not DFT (124 atoms): 73 s on one shared H100.", "relaxations with a learned potential, and not DFT, 2 runs (124 to 149 atoms): 2 to 21 s each on one shared H100.", "rev-vdW-DF2 relaxation of a slab in our DFT code, 9 runs (124 to 149 atoms): 101 to 1,534 s each on 16 vCPUs (AMD EPYC, Intel Xeon).", "rev-vdW-DF2 single point on a slab in our DFT code, with a search for lower electronic states, 4 runs (124 to 149 atoms): 163 to 595 s each on 16 vCPUs (AMD EPYC, Intel Xeon).", "a search for a fragment's poses with the learned potential PET-MAD (149 atoms): 2,383 s on 16 vCPUs (AMD EPYC).", "r²SCAN+rVV10 single point on a slab in our DFT code, with a search for lower electronic states, 2 runs (124 to 149 atoms): 114 to 176 s each on 16 vCPUs (AMD EPYC).", "optB88-vdW single point on a slab in our DFT code, with a search for lower electronic states, 2 runs (124 to 149 atoms): 56 to 81 s each on 16 vCPUs (AMD EPYC, Intel Xeon).", "RPBE single point on a slab in our DFT code, with a search for lower electronic states, 2 runs (124 to 149 atoms): 37 to 46 s each on 16 vCPUs (AMD EPYC).", "rev-vdW-DF2 force constants of an adsorbate by finite differences in our DFT code, 5 runs (149 atoms): 810 to 3,460 s each on 16 vCPUs (AMD EPYC, Intel Xeon)."]}